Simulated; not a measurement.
{"formula": "BaSr2MgSi2O8", "space_group": "P-3m1", "property": "Seebeck coefficient against doping and temperature", "of": {"carriers": "electrons"}, "method": {"name": "Boltzmann equation at a constant relaxation time, on HSE06's bands with spin–orbit coupling, as our own script fitted them to its levels and r²SCAN's", "program": "The DFT code and BoltzTraP2 26.3.1"}, "notes": ["BoltzTraP2 interpolated the bands from 149 k-points that symmetry leaves distinct, and misses further points near the edges by about 2 meV.", "Each mass is that of one parabolic band with as many electrons and the same conductivity or Seebeck coefficient.", "The values without an axis are for grains of all orientations side by side.", "While one sign of carrier conducts, the coefficient depends on how the relaxation time changes with energy, and not on its length. The second set of values has scattering in proportion to the density of states, which in doped crystals missed measurements by more, nearly always falling short, and sometimes had the wrong sign.", "Doping only moves the Fermi level in the static crystal's bands, which is crude at 10²¹ per cm³. Phonon drag and polarons are left out, and whether the crystal can be so doped or so heated isn't calculated.", "The remaining notes are on the crystal's structure and ground state.", "The gap in r²SCAN is typically 20 to 30% too narrow, by our tests."], "caution": "Some of these results are doubtful; see the notes after them.", "values": {"net_doping_per_cm3": [1e+18, 1e+19, 1e+20, 1e+21], "seebeck_coefficient_microvolt_per_K": {"300 K": [-380, -191, -57, null], "600 K": [-470, -275, -108, null], "900 K": [-525, -329, -151, null]}, "seebeck_coefficient_with_scattering_by_density_of_states_microvolt_per_K": {"300 K": [-330, -149, -34, null], "600 K": [-420, -228, -72, null], "900 K": [-473, -278, -106, null]}, "seebeck_coefficient_by_axis_microvolt_per_K": {"a": {"300 K": [-380, -192, -57, null], "600 K": [-470, -276, -109, null], "900 K": [-526, -330, -152, null]}, "c": {"300 K": [-379, -191, -56, null], "600 K": [-469, -274, -107, null], "900 K": [-523, -327, -148, null]}}, "conductivity_over_relaxation_time_1e18_per_ohm_m_s": {"300 K": [0.067, 0.67, 6.3, null], "600 K": [0.065, 0.65, 6.2, null], "900 K": [0.063, 0.63, 6.1, null]}, "conductivity_over_relaxation_time_by_axis_1e18_per_ohm_m_s": {"a": {"300 K": [0.072, 0.72, 6.8, null], "600 K": [0.07, 0.7, 6.7, null], "900 K": [0.068, 0.68, 6.6, null]}, "c": {"300 K": [0.058, 0.57, 5.3, null], "600 K": [0.055, 0.55, 5.2, null], "900 K": [0.053, 0.53, 5.1, null]}}, "fermi_level_above_the_conduction_band_bottom_eV": {"300 K": [-0.05, 0.02, 0.18, null], "600 K": [-0.15, -0.02, 0.17, null], "900 K": [-0.28, -0.09, 0.15, null]}, "conductivity_mass_in_electron_masses": {"300 K": [0.42, 0.42, 0.44, null], "600 K": [0.43, 0.43, 0.45, null], "900 K": [0.44, 0.45, 0.46, null]}, "seebeck_mass_in_electron_masses": {"300 K": [0.41, 0.41, 0.41, null], "600 K": [0.42, 0.42, 0.43, null], "900 K": [0.43, 0.43, 0.44, null]}, "highest_power_factor_over_relaxation_time_1e10_W_per_m_K2_s": {"300 K": 2.7, "600 K": 7.4, "900 K": 15}, "doping_at_that_power_factor_per_cm3": {"300 K": 2e+19, "600 K": 7e+19, "900 K": 5e+20}, "seebeck_coefficient_at_that_power_factor_microvolt_per_K": {"300 K": -129, "600 K": -131, "900 K": -70}, "with_a_coefficient_of_at_least_100_microvolt_per_K": {"highest_power_factor_over_relaxation_time_1e10_W_per_m_K2_s": {"900 K": 15}, "doping_at_that_power_factor_per_cm3": {"900 K": 2e+20}, "seebeck_coefficient_at_that_power_factor_microvolt_per_K": {"900 K": -101}}, "gap_of_these_bands_eV": 6.66}, "structure": {"cell": {"a": 5.495, "c": 7.02}, "sites": [["Ba", "1a", 0, 0, 0], ["Sr", "2d", "1/3", "2/3", 0.3381], ["Mg", "1b", 0, 0, 0.5], ["Si", "2d", "1/3", "2/3", 0.7706], ["O", "2d", "1/3", "2/3", 0.9988], ["O", "6i", 0.1751, 0.8249, 0.6771]], "relaxed_in": "r²SCAN", "starting_structure": "a calculated one from the Materials Project"}, "ground_state": {"method": "r²SCAN", "program": "dft", "energy_above_hull_meV_per_atom": 0, "magnetic_order": "none"}, "notes_on_the_results": {"notes": ["The bands are r²SCAN's, corrected by a fit to HSE06's own levels at 52 k-points. Near the edges the fit misses a point that is left out of it by about 1 meV, on average.", "The bands have a gap of 6.66 eV, against a gap of 5.76 eV in r²SCAN with spin–orbit coupling.", "Within 0.3 eV of their bottom, the conduction bands have minima at Γ (one valley).", "A null Seebeck coefficient at one doping is where the Fermi level would lie over 0.5 eV beyond the gap, which wasn't calculated.", "The highest power factor is sought among the dopings of 10¹⁷ to 10²¹ per cm³ that give the coefficient the carriers' own sign, and leave the Fermi level within 0.5 eV of the gap. At 900 K it is still rising at one of those limits. At 900 K its coefficient is under 100 μV/K in size, so the carriers' own conduction of heat would leave a poor thermoelectric."], "on_the_method": {"known_error": "In our only tests with gaps over 1 eV in r²SCAN, on three oxides and TiCoSb, whose gaps reach 2.2 eV, it fell short of all 14 measured coefficients, typically by a third."}}, "run_times": {"this_property": ["r²SCAN+SOC single point with band energies, 5 runs (14 atoms, 72 k-points): from 9 s (bands at 18 k-points) to 35 s (bands at 115 k-points) on 16 vCPUs (AMD EPYC), summing to 81 s.", "Gaussian-process model of a hybrid's correction to the bands, 3 runs: 1 to 2 s each on 4 vCPUs (AMD EPYC), summing to 4 s.", "HSE06+SOC single point with band energies, 2 runs (14 atoms, 18 k-points, light settings): 97 s (bands at 20 k-points) and 2.2 min (bands at 26 k-points) on 16 vCPUs (AMD EPYC).", "BoltzTraP2, band interpolation and Boltzmann transport (14 atoms, 12 bands, 149 irreducible k-points): 5 s on 4 vCPUs (AMD EPYC).", "BoltzTraP2, band interpolation and search for valleys (14 atoms, 12 bands, 149 irreducible k-points): 3 s on 4 vCPUs (AMD EPYC).", "Together these used 83 vCPU-minutes."]}}